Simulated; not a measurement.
{"formula": "Ba3MoN3", "space_group": "P6_3/m", "property": "band gap", "method": {"name": "HSE06, without phonons or spin–orbit coupling", "program": "dft", "known_error": "In our tests HSE06 closed several narrow gaps, of up to 0.3 eV, and an optical one of 0.75 eV. A zero can also be false where the real crystal has a lower symmetry."}, "notes": ["The calculation keeps the crystal's symmetry, so it could miss a gap that needs orbitals or charges to order, or atoms to pair."], "caution": "The crystal's structure or ground state is in some doubt; see the notes after the results.", "values": {"band_gap_eV": 0.0}, "structure": {"cell": {"a": 8.358, "c": 5.559}, "sites": [["Ba", "6h", 0.3565, 0.0915, 0.25], ["Mo", "2c", "1/3", "2/3", 0.25], ["N", "6h", 0.1234, 0.6862, 0.25]], "relaxed_in": "r²SCAN+rVV10", "starting_structure": "a calculated one from the Materials Project"}, "ground_state": {"method": "r²SCAN+rVV10", "program": "dft", "energy_above_hull_meV_per_atom": 17, "band_gap_eV": 0.0, "magnetic_order": "none"}, "notes_on_the_results": {"notes": ["The valence and conduction bands overlap, by at least 0.10 eV.", "The remaining notes are on the crystal's structure and ground state.", "The ground state's bands, in r²SCAN+rVV10, touch or overlap only slightly, and that functional can close a real gap."]}, "run_times": {"this_property": ["HSE06 single point with band energies (14 atoms, 80 k-points, bands at 8 k-points): 34 s on 16 vCPUs (AMD EPYC).", "HSE06 single point (14 atoms, 80 k-points): 43 s on 16 vCPUs (AMD EPYC).", "Together these used 21 vCPU-minutes."]}}